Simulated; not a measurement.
{"formula": "Sr2(VO)3(SeO3)5", "space_group": "Pnma", "property": "a calculation that gave no result", "of": "relaxed structure and ground state", "method": {"name": "MS2", "program": "VASP 6.6.1", "in_general": "The crystal is relaxed with density functional theory in VASP, a plane-wave PAW code, using MS2, a meta-GGA functional, with spin. DFT starts from a learned potential's guess (PET-MAD or PET-OMat) where that lies near the starting structure, and from the starting structure too where the guess goes far. A few collinear magnetic orders are tried wherever a moment survives, and the relaxation keeps the starting symmetry unless such an order lowers it. All this is at 0 K, for perfectly ordered crystals, without zero-point energy, spin–orbit coupling, a Hubbard U or long-range dispersion forces. VASP gives the energies, forces and stresses, and our own optimiser moves the atoms and the cell, with the stress corrected for the finite cutoff. In our tests, runs on one structure settled in states up to 0.17 eV per atom apart, and volumes were up to 8% too small."}, "notes": ["Its times may leave out other runs that it had begun."], "structure": {"relaxed_in": null, "starting_structure": "a measured one from the Crystallography Open Database", "before_relaxation": {"space_group": "Pnma", "cell": {"a": 16.921, "b": 10.644, "c": 9.059}, "sites": [["Sr", "4c", 0.191, 0.25, 0.1143], ["Sr", "4c", 0.2824, 0.25, 0.6449], ["V", "4c", 0.4794, 0.25, 0.5207], ["V", "8d", 0.1593, 0.5076, 0.4694], ["Se", "4c", 0.0628, 0.25, 0.6036], ["Se", "8d", 0.0471, 0.0187, 0.1825], ["Se", "8d", 0.1854, 0.5195, 0.8214], ["O", "4c", 0.044, 0.25, 0.7813], ["O", "4c", 0.4323, 0.25, 0.368], ["O", "8d", 0.0604, 0.1154, 0.0331], ["O", "8d", 0.0889, 0.6065, 0.4646], ["O", "8d", 0.0898, 0.6157, 0.1191], ["O", "8d", 0.1215, 0.0827, 0.2831], ["O", "8d", 0.1302, 0.1305, 0.6005], ["O", "8d", 0.2172, 0.5653, 0.6505], ["O", "8d", 0.2394, 0.6199, 0.9219], ["O", "8d", 0.2482, 0.1059, 0.8604]]}}, "notes_on_the_results": {"notes": ["VASP ran short of memory."]}, "run_times": {"this_calculation": ["The learned potential PET-OMat, first guess at the structure, which DFT may not use (112 atoms): 34 s on 4 vCPUs (AMD EPYC).", "VASP, MS2 single point, 8 runs (112 atoms, 4 k-points, light settings): from 44 min to 94 min (both of those: spin-polarised) on 16 vCPUs, summing to 9.5 h.", "VASP, MS2 single point, 2 runs (112 atoms, 18 k-points, spin-polarised): 4.9 to 6.6 h each on 32 vCPUs (Intel Xeon).", "The learned potential PET-OMat, finite-difference Hessian to precondition DFT's relaxation (112 atoms): 33 s on 4 vCPUs (AMD EPYC).", "VASP, MS2 relaxation, out of memory (112 atoms, 4 k-points, spin-polarised): 24 min on 32 vCPUs (Intel Xeon).", "VASP, check of an input that wasn't run, unfinished, 5 runs: 1 to 2 s each on 32 vCPUs, summing to 8 s.", "VASP, MS2 relaxation (112 atoms, 4 k-points, spin-polarised, 7 steps): 9.9 h on 32 vCPUs (Intel Xeon).", "VASP, MS2 single point, out of memory, 4 runs (112 atoms, 18 k-points, spin-polarised): 66 min to 2.2 h each on 32 vCPUs, summing to 6.0 h.", "VASP, MS2 single point with band energies, out of memory, 2 runs (112 atoms, 18 k-points, spin-polarised): 70 to 96 min each on 32 vCPUs.", "Together these used 1131 vCPU-hours."]}}